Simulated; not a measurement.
{"formula": "LuWO4", "space_group": "P2/c", "property": "a calculation that gave no result", "of": {"calculation": "magnetocrystalline anisotropy", "settings": {"functional": "r2SCAN", "self-consistent": false}}, "method": {"name": "magnetocrystalline anisotropy, for the crystal as relaxed in r²SCAN+U (U = 3 eV on W)", "program": "dft"}, "notes": ["The remaining notes are on the crystal's structure and ground state.", "The gap in r²SCAN+U may be too narrow, but a U on Mo or W can also open a gap in a crystal that is really a metal.", "The magnetic orders were compared without spin–orbit coupling, which is strong on W, and can change which is lowest.", "r²SCAN+U can choose the wrong magnetic order, or give one to a crystal that really has none.", "A U can give moments to a compound with one d electron that really has none, as it does the metal SrVO₃, and VO₂, whose ions really pair."], "caution": "The crystal's structure or ground state is in some doubt; see the notes after the results.", "structure": {"cell": {"a": 5.07, "b": 5.38, "c": 5.214, "beta": 96.29}, "sites": [["Lu", "2e", 0, 0.2348, 0.25], ["W", "2f", 0.5, 0.6978, 0.25], ["O", "4g", 0.2422, 0.0838, 0.6012], ["O", "4g", 0.2625, 0.4353, 0.9851]], "relaxed_in": "r²SCAN+U (U = 3 eV on W)", "starting_structure": "a calculated one from the Materials Project"}, "ground_state": {"method": "r²SCAN+U", "program": "dft", "energy_above_hull_meV_per_atom": 9, "magnetic_order": "antiferromagnetic"}, "notes_on_the_results": {"notes": ["The anisotropy is not settled, since second variation couldn't be solved, and self-consistent runs alone aren't made for an order of so low a symmetry. The finest k-mesh has 108 points, with a smearing of 0.05 eV.", "The remaining notes are on the crystal's structure and ground state.", "Learned potentials relaxed some other structures of this formula and put them higher, and DFT didn't calculate them, so one may still be lower.", "A U works against bonds between atoms of Mo or W, and favours moments in their place: in our tests with r²SCAN, it removed the pairs of MoO₂'s measured structure, and took the real La₂Mo₂O₇ from 9 to 67 meV per atom above the hull. Here such atoms have moments and lie near enough to bond, so those moments, the structure and any gap may be false, and the crystal may seem more stable than it is."]}, "run_times": {"this_calculation": ["r²SCAN single point with force-theorem magnetic anisotropy, stopped by an error (12 atoms, 72 k-points, spin-polarised): 46 s on 16 vCPUs (Intel Xeon).", "r²SCAN single point, 2 runs (12 atoms, spin-polarised): 58 s (72 k-points) and 79 s (108 k-points) on 4 vCPUs (AMD EPYC).", "pymatgen, Ewald sums of magnetic dipoles: 1 s on 4 vCPUs (Intel Xeon).", "Together these used 21 vCPU-minutes."]}}